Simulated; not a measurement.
{"formula": "LuPb3", "space_group": "Pm-3m", "property": "Bader charges", "method": {"name": "r²SCAN, with Bader's analysis of the density", "program": "our DFT code", "known_error": "In our tests on over 100 crystals, our DFT code's and VASP's mean charges of an element differed by 0.01 e in the median, and by about 0.3 e at most, in perchlorates, where our DFT code's match a calculation with all the electrons."}, "notes": ["A Bader charge is not an oxidation state: in a salt it's usually smaller, and in an alloy it also counts how the atoms share the space.", "Our own script averages the atoms' charges, and gives any maximum of the density on a bond between two like atoms of a non-metal or metalloid to those atoms.", "Electrons between the atoms, as in an electride, count as an atom's unless the density has a maximum there.", "The values leave out spin–orbit coupling.", "The remaining notes are on the crystal's structure and ground state.", "The measured crystal that matches it was made under high pressure, and may be only metastable at normal pressure."], "structure": {"cell": {"a": 4.826}, "sites": [["Lu", "1a", 0, 0, 0], ["Pb", "3c", 0, 0.5, 0.5]], "relaxed_in": "r²SCAN", "starting_structure": "a measured one from the Crystallography Open Database"}, "values": {"mean_charges_e": {"Lu": 1.48, "Pb": -0.49}, "mean_basin_volumes_Å3": {"Lu": 18.8, "Pb": 31.2}}, "ground_state": {"method": "r²SCAN", "program": "our DFT code", "energy_above_hull_meV_per_atom": 42, "magnetic_order": "none"}, "run_times": {"this_property": ["Our DFT code, r²SCAN single point with Bader charges (4 atoms, 2,048 k-points): 11 s on 4 vCPUs (AMD EPYC)."]}}